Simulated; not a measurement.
{"formula": "CsK2TeF", "space_group": "P4/mmm", "property": "electric field gradients and quadrupole couplings", "method": {"name": "r²SCAN+rVV10", "program": "dft", "known_error": "In our tests on 74 crystals, 83 quadrupole couplings of various elements lay typically 10% from the measured ones, and within 25% four times in five, though small ones can be far off."}, "notes": ["The gradients are for atoms at rest. Vzz is the tensor's principal value of largest size. A coupling is the size of eQVzz/h, for the isotope's tabulated quadrupole moment Q (Stone, IAEA, INDC(NDS)-0833, 2021).", "Spin–orbit coupling is left out, which can move the gradients at and beside Te. In our tests it moved some heavy elements' by next to nothing, and Bi's in Bi₂Se₃ by over half.", "The remaining notes are on the crystal's structure and ground state.", "The gap in r²SCAN+rVV10 is typically 20 to 30% too narrow, by our tests.", "With spin–orbit coupling a gap in r²SCAN+rVV10 is usually too narrow, so it needn't be nearer the real one than the gap without."], "structure": {"cell": {"a": 5.394, "c": 5.572}, "sites": [["Cs", "1a", 0, 0, 0], ["K", "2e", 0, 0.5, 0.5], ["Te", "1c", 0.5, 0.5, 0], ["F", "1b", 0, 0, 0.5]], "relaxed_in": "r²SCAN+rVV10", "starting_structure": "a calculated one from the Alexandria database"}, "values": {"sites": {"Cs": {"Vzz_1e21_V_per_m2": -5.0, "asymmetry": 0.0, "isotope": "133Cs", "quadrupole_coupling_size_MHz": 0.415, "highest_NQR_line_MHz": 0.089}, "K": {"Vzz_1e21_V_per_m2": -1.71, "asymmetry": 0.0, "Vzz_axis": "at right angles to c (towards a neighbouring F)", "isotope": "39K", "quadrupole_coupling_size_MHz": 2.49, "highest_NQR_line_MHz": 1.24}, "Te": {"Vzz_1e21_V_per_m2": 11.5, "asymmetry": 0.0}, "F": {"Vzz_1e21_V_per_m2": -2.52, "asymmetry": 0.0}}}, "ground_state": {"method": "r²SCAN+rVV10", "program": "dft", "energy_above_hull_meV_per_atom": 50, "magnetic_order": "none"}, "notes_on_the_results": {"notes": ["Among the atoms of K, Vzz lies along 2 different directions."]}, "run_times": {"this_property": ["r²SCAN+rVV10 single point with electric field gradients (5 atoms, 250 k-points): 11 s on 4 vCPUs (Intel Xeon)."]}}